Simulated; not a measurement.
{"material": "amorphous SiO₂/largely crystalline HfO₂ with an oxide layer of 50% Y and 50% Zr", "family": "dipole layers between amorphous silica and largely crystalline hafnia", "design": {"dopant": "Y", "codopant": "Zr", "share": 50}, "added_cations_1e14_per_cm2": {"Y": 3.63, "Zr": 3.63}, "method": "Learned potentials made this structure. NEP89 quenched the two films, and PET-MAD relaxed them, and then, with every mass set to 25 u, melted the middle of the stack at 5000 K, held it at 3200 K for 4.5 ps, cooled it to 1400 K in 9 ps and then to 100 K, and relaxed it. r²SCAN at 500 eV (PAW, Γ point, dipole correction) then relaxed it for up to 12 steps, towards 0.12 eV/Å. Atoms tagged 0 stayed where the potentials put them, and those tagged 2 moved as one body. The undoped stacks' and crystalline oxides' values were calculated beforehand in the DFT code, with the same PAW files. A threshold shift is the vacuum step of a blank, which is the same stack with a layer of HfO₂, less this stack's.", "check_against_measurements": "This method missed its check: for six elements, differences between mean shifts were 0.32 V off, where 0.25 was allowed and predicting no change gives 0.44. That supports a large change's direction, and not its size. The other quantities are unchecked. Measured with Y alone, in other stacks: −0.14 V for 0.1 nm of its oxide, and −0.22 V for 0.7 nm (Zheng et al., IEEE Transactions on Electron Devices, 2022). No measured shift was compared for Zr.", "limits": "There is no silicon channel, gate metal or fixed charge, and the layer was put at the interface by hand. The potentials have no explicit long-range electrostatics. PET-MAD's energies favour large dipoles more than r²SCAN's do, so it probably exaggerates differences between layers. The slab's free faces can set its gap. The melt's height is fixed by an assumed volume for each oxide, which the added thickness mostly repeats.", "note": "This is one small glass. Its step scatters from glass to glass by 0.6 to 1.2 V, depending on the layer, so only the mean of many is a prediction. A state's shares are as the DFT code divides it among the atoms, and another division would give other shares.", "zero_of_the_shifts": "The blank only adds HfO₂ to HfO₂, which should shift nothing, yet its vacuum step lies 0.26 ± 0.05 V from that of the stack with no layer, for an unknown cause. So the zero of these shifts is unsure by about that much, and those from the blank were mostly more negative than the measured ones.", "threshold_shift_of_all_cells_V": {"mean": -0.286, "standard_error": 0.068, "cells": 128, "mean_from_the_stack_with_no_layer": -0.021}, "r2SCAN": {"vacuum_step_hafnia_less_silica_eV": -1.557, "slab_gap_eV": 3.641, "highest_filled_state_shares": {"O": 0.95, "Si": 0.02, "Hf": 0.0, "Y": 0.02, "Zr": 0.0}, "lowest_empty_state_shares": {"O": 0.36, "Si": 0.01, "Hf": 0.17, "Y": 0.0, "Zr": 0.47}, "threshold_shift_V": -0.139, "largest_force_left_eV_per_angstrom": 0.059, "dopants": {"Y": {"effective_coordination_number": 5.35, "oxygen_bond_angstrom": 2.243, "share_of_its_oxygens_on_Si": 0.61, "share_of_its_oxygens_on_Hf": 0.39}, "Zr": {"effective_coordination_number": 4.58, "oxygen_bond_angstrom": 2.032, "share_of_its_oxygens_on_Si": 0.44, "share_of_its_oxygens_on_Hf": 0.5}}, "Si_O_Si_bridges": 38, "oxygens_on_one_Si": 20, "O_O_bonds": 0}, "structure_from_the_learned_potentials": {"cell_angstrom": [10.5, 10.5, 29.0], "elements": "O O O O O Si Si O O O O O O O Si O O Si O O O Si Si Si Si O O Si O O O Si O Si O O O O O O O Si O O O Si O Si O O Si Si O O Si O Si O O Si Si O O O Si O Si O O Si O Si O O O O Hf Hf O Hf Hf O O O O O O O O Hf O O Hf Hf O Hf O Hf Hf O O O Hf O Hf Hf O Hf O Hf O O O O Hf O Hf Hf O Hf O Hf O Hf O O O O O O O O O O O O O O O Hf Hf Hf O O O O Y O O Zr Y Zr Zr O O O Zr O O Y O O O Y O O", "tags": "0001000011000001111000010111010011111001001001101011111011010011100111102112122122111112222121222111112112221121221212221112111222121122212121121111111111111111111111", "positions_angstrom": [[8.595, 2.858, 5.084], [7.49, 2.323, 7.394], [4.572, 2.184, 7.678], [4.994, 6.27, 11.564], [8.938, 7.068, 8.335], [7.246, 3.088, 5.985], [4.482, 1.883, 6.089], [7.182, 4.684, 6.268], [6.141, 1.567, 12.455], [5.556, 10.399, 8.641], [0.291, 10.341, 7.748], [3.583, 8.041, 5.632], [9.866, 8.601, 6.042], [5.073, 6.066, 6.196], [10.054, 2.414, 5.686], [0.098, 4.17, 11.402], [1.965, 4.745, 14.819], [4.926, 1.384, 9.029], [3.611, 0.642, 9.726], [5.875, 2.416, 5.405], [7.478, 7.368, 6.234], [3.532, 6.531, 6.236], [8.811, 2.454, 8.316], [5.485, 7.845, 11.11], [6.568, 6.095, 6.771], [9.063, 3.745, 9.244], [3.544, 0.707, 12.843], [2.89, 5.902, 14.087], [2.935, 6.519, 7.757], [3.327, 4.963, 9.895], [10.207, 0.818, 5.348], [3.209, 9.513, 6.22], [4.514, 3.766, 11.981], [10.119, 9.973, 11.738], [1.354, 1.996, 13.642], [1.545, 10.168, 14.291], [8.931, 1.141, 9.211], [2.65, 5.409, 5.422], [6.499, 6.269, 8.392], [5.695, 2.438, 9.987], [4.184, 0.282, 5.844], [2.167, 3.931, 5.963], [0.807, 5.488, 9.304], [8.343, 9.506, 7.861], [10.048, 2.59, 7.296], [7.766, 6.698, 9.424], [1.169, 0.089, 11.688], [9.527, 10.202, 8.758], [7.005, 3.878, 12.025], [0.786, 3.398, 5.26], [3.841, 5.134, 11.389], [2.0, 0.557, 12.975], [9.854, 9.493, 10.171], [6.942, 7.691, 10.403], [9.975, 4.831, 10.053], [2.064, 4.099, 7.598], [4.108, 9.684, 9.087], [4.359, 8.397, 10.035], [1.741, 9.798, 5.624], [5.84, 2.829, 11.548], [8.673, 8.107, 7.066], [3.147, 9.31, 7.822], [10.126, 8.683, 12.712], [5.527, 8.673, 12.434], [7.968, 7.099, 15.198], [3.262, 2.797, 5.559], [2.335, 5.307, 8.668], [8.746, 5.856, 10.422], [2.378, 0.317, 17.078], [3.97, 0.629, 16.689], [8.16, 8.679, 15.294], [0.245, 10.005, 6.158], [3.93, 2.708, 23.849], [2.564, 2.576, 19.485], [5.082, 6.088, 20.131], [1.489, 2.707, 23.91], [8.886, 0.935, 19.749], [2.638, 4.457, 23.484], [9.138, 7.956, 21.896], [0.951, 9.57, 18.357], [0.05, 6.206, 22.386], [9.179, 9.712, 23.846], [2.532, 6.192, 20.057], [10.497, 9.765, 16.35], [10.477, 1.054, 18.264], [5.026, 9.727, 20.288], [2.324, 7.326, 14.378], [9.178, 2.711, 23.848], [6.737, 2.709, 23.903], [2.637, 0.956, 23.483], [6.418, 0.959, 22.085], [9.472, 6.448, 15.37], [7.884, 4.458, 23.477], [3.812, 4.499, 19.696], [1.489, 9.705, 23.908], [0.052, 2.708, 22.38], [9.141, 0.965, 21.892], [8.415, 0.003, 16.073], [3.826, 1.039, 19.863], [5.002, 7.977, 18.318], [4.689, 4.788, 17.811], [7.062, 6.285, 16.287], [2.637, 7.955, 23.486], [10.12, 4.544, 18.165], [8.681, 4.323, 19.767], [5.3, 6.209, 22.376], [6.414, 4.459, 22.086], [7.885, 7.958, 23.478], [9.502, 1.603, 15.493], [0.916, 1.033, 15.664], [3.89, 0.959, 21.898], [7.505, 4.498, 18.083], [6.738, 6.209, 23.901], [3.931, 9.711, 23.855], [8.859, 7.922, 19.802], [3.889, 7.963, 21.899], [1.007, 6.258, 18.713], [7.887, 0.959, 23.475], [1.166, 0.958, 22.094], [0.053, 9.706, 22.379], [7.733, 6.175, 19.944], [6.382, 6.195, 18.327], [10.28, 6.212, 20.28], [5.3, 2.708, 22.377], [7.73, 0.378, 17.887], [9.636, 3.853, 14.118], [7.808, 2.537, 19.876], [1.164, 4.459, 22.098], [1.491, 6.206, 23.916], [3.933, 6.209, 23.852], [2.536, 9.886, 19.688], [6.738, 9.709, 23.904], [7.14, 0.679, 14.788], [10.31, 9.66, 20.124], [9.135, 4.464, 21.893], [3.887, 4.462, 21.896], [9.179, 6.208, 23.857], [7.49, 8.006, 18.254], [1.166, 7.953, 22.097], [6.303, 9.579, 18.688], [5.299, 9.709, 22.38], [3.598, 7.995, 19.723], [7.729, 9.722, 20.141], [6.416, 7.96, 22.087], [4.036, 2.214, 16.203], [2.179, 7.873, 18.189], [8.625, 4.482, 16.177], [2.218, 4.659, 18.057], [10.217, 7.842, 18.28], [3.327, 4.021, 16.393], [5.337, 10.383, 13.664], [0.885, 2.89, 18.472], [6.222, 5.045, 13.579], [9.187, 0.664, 12.301], [4.922, 2.767, 20.262], [4.815, 0.583, 18.116], [0.773, 3.876, 13.231], [10.299, 2.795, 20.232], [2.639, 5.434, 12.482], [0.348, 8.227, 14.606], [7.007, 3.811, 14.796], [7.328, 6.625, 13.767], [4.601, 10.104, 15.689], [8.14, 2.109, 13.464], [4.346, 5.365, 14.639], [1.479, 2.809, 16.492]]}, "structure_after_r2SCAN": {"cell_angstrom": [10.5, 10.5, 29.0], "elements": "O O O O O Si Si O O O O O O O Si O O Si O O O Si Si Si Si O O Si O O O Si O Si O O O O O O O Si O O O Si O Si O O Si Si O O Si O Si O O Si Si O O O Si O Si O O Si O Si O O O O Hf Hf O Hf Hf O O O O O O O O Hf O O Hf Hf O Hf O Hf Hf O O O Hf O Hf Hf O Hf O Hf O O O O Hf O Hf Hf O Hf O Hf O Hf O O O O O O O O O O O O O O O Hf Hf Hf O O O O Y O O Zr Y Zr Zr O O O Zr O O Y O O O Y O O", "tags": "0001000011000001111000010111010011111001001001101011111011010011100111102112122122111112222121222111112112221121221212221112111222121122212121121111111111111111111111", "positions_angstrom": [[8.595, 2.858, 5.084], [7.49, 2.323, 7.394], [4.572, 2.184, 7.678], [5.046, 6.219, 11.477], [8.938, 7.068, 8.335], [7.246, 3.088, 5.985], [4.482, 1.883, 6.089], [7.182, 4.684, 6.268], [6.229, 1.514, 12.358], [5.577, 10.363, 8.573], [0.291, 10.341, 7.748], [3.583, 8.041, 5.632], [9.866, 8.601, 6.042], [5.073, 6.066, 6.196], [10.054, 2.414, 5.686], [0.104, 4.154, 11.365], [1.982, 4.744, 14.746], [4.975, 1.35, 8.988], [3.676, 0.623, 9.726], [5.875, 2.416, 5.405], [7.478, 7.368, 6.234], [3.532, 6.531, 6.236], [8.811, 2.454, 8.316], [5.502, 7.812, 11.078], [6.568, 6.095, 6.771], [9.059, 3.757, 9.228], [3.612, 0.718, 12.731], [2.957, 5.852, 14.003], [2.935, 6.519, 7.757], [3.358, 4.9, 9.845], [10.207, 0.818, 5.348], [3.209, 9.513, 6.22], [4.606, 3.715, 11.896], [10.187, 9.911, 11.686], [1.41, 1.959, 13.536], [1.629, 10.123, 14.165], [8.943, 1.143, 9.216], [2.65, 5.409, 5.422], [6.499, 6.269, 8.392], [5.798, 2.396, 9.906], [4.184, 0.282, 5.844], [2.167, 3.931, 5.963], [0.817, 5.509, 9.307], [8.343, 9.506, 7.861], [10.048, 2.59, 7.296], [7.772, 6.697, 9.417], [1.224, 0.052, 11.586], [9.527, 10.202, 8.758], [7.094, 3.832, 11.935], [0.786, 3.398, 5.26], [3.908, 5.073, 11.321], [2.069, 0.534, 12.859], [9.859, 9.452, 10.138], [6.965, 7.712, 10.383], [9.977, 4.839, 10.033], [2.064, 4.099, 7.598], [4.137, 9.667, 9.066], [4.383, 8.379, 10.01], [1.741, 9.798, 5.624], [5.934, 2.782, 11.463], [8.673, 8.107, 7.066], [3.147, 9.31, 7.822], [10.224, 8.604, 12.627], [5.516, 8.59, 12.433], [8.018, 7.056, 15.046], [3.262, 2.797, 5.559], [2.335, 5.307, 8.668], [8.75, 5.858, 10.418], [2.402, 0.25, 16.95], [3.992, 0.546, 16.555], [8.152, 8.638, 15.148], [0.245, 10.005, 6.158], [3.903, 2.619, 23.693], [2.548, 2.474, 19.339], [5.063, 6.005, 19.977], [1.462, 2.618, 23.754], [8.874, 0.856, 19.59], [2.611, 4.368, 23.328], [9.111, 7.867, 21.739], [0.947, 9.484, 18.217], [0.022, 6.117, 22.229], [9.152, 9.622, 23.689], [2.514, 6.113, 19.915], [10.538, 9.689, 16.206], [10.475, 0.974, 18.108], [5.01, 9.632, 20.134], [2.436, 7.296, 14.27], [9.151, 2.622, 23.692], [6.71, 2.62, 23.746], [2.61, 0.867, 23.327], [6.391, 0.87, 21.928], [9.53, 6.431, 15.248], [7.857, 4.369, 23.32], [3.808, 4.411, 19.55], [1.461, 9.616, 23.752], [0.024, 2.619, 22.223], [9.114, 0.876, 21.736], [8.447, -0.059, 15.95], [3.807, 0.949, 19.713], [4.998, 7.895, 18.167], [4.695, 4.71, 17.666], [7.096, 6.244, 16.127], [2.61, 7.866, 23.329], [10.126, 4.467, 18.004], [8.678, 4.254, 19.61], [5.272, 6.12, 22.219], [6.387, 4.37, 21.929], [7.858, 7.868, 23.321], [9.545, 1.529, 15.373], [0.954, 0.97, 15.528], [3.863, 0.87, 21.742], [7.509, 4.434, 17.93], [6.711, 6.12, 23.745], [3.904, 9.622, 23.699], [8.844, 7.841, 19.648], [3.862, 7.874, 21.742], [1.01, 6.172, 18.572], [7.86, 0.87, 23.319], [1.139, 0.868, 21.938], [0.026, 9.617, 22.222], [7.71, 6.1, 19.795], [6.38, 6.117, 18.166], [10.259, 6.115, 20.12], [5.273, 2.619, 22.22], [7.74, 0.295, 17.756], [9.695, 3.796, 14.06], [7.81, 2.466, 19.725], [1.137, 4.37, 21.942], [1.463, 6.117, 23.76], [3.906, 6.12, 23.696], [2.523, 9.798, 19.539], [6.711, 9.62, 23.747], [7.164, 0.654, 14.708], [10.292, 9.585, 19.973], [9.108, 4.375, 21.737], [3.859, 4.373, 21.739], [9.152, 6.119, 23.7], [7.489, 7.933, 18.104], [1.139, 7.864, 21.94], [6.3, 9.499, 18.542], [5.272, 9.62, 22.223], [3.594, 7.909, 19.564], [7.709, 9.642, 20.003], [6.388, 7.87, 21.93], [4.06, 2.118, 16.038], [2.178, 7.788, 18.033], [8.684, 4.455, 16.055], [2.229, 4.56, 17.94], [10.215, 7.762, 18.139], [3.35, 3.929, 16.258], [5.382, 10.35, 13.578], [0.882, 2.812, 18.324], [6.285, 4.984, 13.482], [9.265, 0.582, 12.297], [4.901, 2.681, 20.108], [4.828, 0.513, 17.982], [0.82, 3.843, 13.162], [10.292, 2.721, 20.075], [2.706, 5.365, 12.408], [0.453, 8.168, 14.505], [7.066, 3.753, 14.699], [7.42, 6.543, 13.611], [4.632, 9.999, 15.581], [8.205, 2.06, 13.389], [4.395, 5.265, 14.536], [1.516, 2.741, 16.35]]}, "run_times": ["melt and quench of 2 cells with the learned potential PET-MAD, 64 runs (166 atoms): 2,063 to 6,118 s each on 4 vCPUs (AMD EPYC, Intel Xeon).", "r²SCAN relaxation, 128 runs (166 atoms): 125 to 1,102 s each on 16 vCPUs (AMD EPYC, Intel Xeon).", "HSE06 single point, 4 runs (166 atoms): 423 to 1,475 s each on 16 vCPUs (AMD EPYC, Intel Xeon)."]}